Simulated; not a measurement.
{"formula": "NaNiPS4", "space_group": "I4/mcm", "property": "spin–orbit splittings at the band edges", "method": {"name": "r²SCAN with spin–orbit coupling", "program": "dft", "known_error": "In our tests on 11 semiconductors with no atom heavier than tellurium, r²SCAN's split-off energies were typically 5% under the measured ones (in Carrier and Wei, arXiv:cond-mat/0403409), while its gaps are usually too narrow, and its spin splittings have had only one test against measurement (Sakano et al., arXiv:1205.3005)."}, "notes": ["The bands, and so the gap, were made self-consistent with spin–orbit coupling, with no atom moved.", "The crystal has an inversion, which with time reversal keeps every level twofold, so no band's spins are split.", "Coordinates of k are in the reciprocal axes of the conventional cell."], "structure": {"cell": {"a": 7.324, "c": 11.822}, "sites": [["Na", "4a", 0, 0, 0.25], ["Ni", "4d", 0, 0.5, 0], ["P", "4b", 0, 0.5, 0.25], ["S", "16l", 0.1474, 0.6474, 0.1346]], "relaxed_in": "r²SCAN", "starting_structure": "a calculated one, made by putting other elements into a structure from the Materials Project or the Crystallography Open Database and relaxing it with the learned potential PET-OMat"}, "values": {"r²SCAN_gap_without_the_coupling_eV": 1.01, "r²SCAN_gap_with_the_coupling_eV": 1.01, "valence_top_at": "zone-boundary point k = (0, 0, 1)", "conduction_bottom_at": "zone-boundary point k = (0.5, 0.5, 0)", "valence_spin_splitting_meV": 0, "valence_spin_splitting_coefficient_α_eV_Å": 0, "conduction_spin_splitting_meV": 0, "conduction_spin_splitting_coefficient_α_eV_Å": 0}, "ground_state": {"method": "r²SCAN", "program": "dft", "energy_above_hull_meV_per_atom": 15, "magnetic_order": "none"}, "notes_on_the_results": {"notes": ["Without the coupling, neither edge is a threefold level that lies clear of the other bands, so no split-off energy is given.", "The remaining notes are on the crystal's structure and ground state.", "At its size, the gap in r²SCAN is typically 20 to 40% too narrow, by our tests, and can be under half the real one."]}, "run_times": {"this_property": ["r²SCAN+SOC single point with band energies (14 atoms, 32 k-points, with a search for the band edges over many further k-points): 20 s on 16 vCPUs (Intel Xeon)."]}}